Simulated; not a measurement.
{"formula": "RbGaZrCl6", "space_group": "P-31c", "property": "refractive index and optical absorption", "method": {"name": "r²SCAN+rVV10 by independent particles, moved to HSE06's gap, without excitons, local fields, phonons or spin–orbit coupling", "program": "dft", "known_error": "In our tests on 54 crystals with direct gaps over 1.2 eV, it missed the refractive index measured below the gap by 3% on average, while Abbe numbers were about a quarter too high, and absorption near the edge was often only half the measured."}, "notes": ["The onsets share the error of HSE06's gap. In our tests on 31 oxides and halides of Zn, Cd, Ga, In, Ge, Sn or Sb, HSE06's gap was nearly always narrower than the measured one, by 0.55 eV on average.", "Coordinates of k are in the reciprocal axes of the conventional cell.", "The remaining notes are on the crystal's structure and ground state.", "The gap of a halide in r²SCAN+rVV10 is typically 25 to 35% too narrow, by our tests."], "caution": "Some of these results are doubtful; see the notes after them.", "structure": {"cell": {"a": 7.272, "c": 12.571}, "sites": [["Rb", "2b", 0, 0, 0], ["Ga", "2c", "1/3", "2/3", 0.25], ["Zr", "2d", "2/3", "1/3", 0.25], ["Cl", "12i", 0.0472, 0.3962, 0.6366]], "relaxed_in": "r²SCAN+rVV10", "starting_structure": "a calculated one from the Alexandria database"}, "values": {"refractive_index_at_long_wavelengths": 1.84, "electronic_permittivity": 3.39, "refractive_index_at_589_nm": 1.92, "refractive_index_at_589_nm_by_polarisation": {"across c": 1.97, "along c": 1.81}, "birefringence_at_long_wavelengths": 0.113, "birefringence_at_589_nm": 0.164, "abbe_number": 12, "onset_of_direct_absorption_at_1_per_μm_eV": 3.66, "onset_above_band_gap_eV": 0.03, "onset_of_direct_absorption_at_10_per_μm_eV": 3.66, "direct_absorption_at_589_nm_per_μm": 0, "efficiency_of_an_ideal_solar_cell_0.5_μm_thick_by_direct_absorption_percent": 0.7}, "ground_state": {"method": "r²SCAN+rVV10", "program": "dft", "energy_above_hull_meV_per_atom": 72, "magnetic_order": "none"}, "notes_on_the_results": {"notes": ["Every transition is moved up by 0.66 eV, which makes the least direct gap 3.66 eV, as in HSE06. The band gap in HSE06 is 3.63 eV, and without phonons nothing is absorbed between the two.", "The transition across r²SCAN+rVV10's least direct gap, at a point near k = (0.56, −0.17, 0.25), is weak: its Kane energy 2|p|²/m is 0.56 eV, as a mean over polarisations (0.84 across c and 0.00 along c). That is summed over the 2 transitions within about 0.03 eV of the lowest. The first transition at that point whose mean Kane energy is 1 eV or more lies 0.07 eV higher. But absorption is strong just above that gap, so the transition across the least direct gap doesn't describe the edge.", "Some polarisation reaches 1 per μm at 3.66 eV, but from 4.06 to 4.97 eV none does, and only at 4.98 eV do they all. By axis, it is first reached at 3.66 eV across c and 4.97 eV along c. In between, the strongest absorption falls back to 0.00 per μm, at 4.30 eV.", "Up to 11 eV, the mean ε₂, smoothed by 0.1 eV, has 5 peaks, of which the lowest in energy and the most prominent are 6.7 at 3.7 eV, 4.8 at 5.8 eV, 3.2 at 6.5 eV and 5.0 at 8.1 eV.", "A weaker band lies below the main absorption, and the onset at 1 per μm may be either's."]}, "run_times": {"this_property": ["HSE06 single point with band energies (18 atoms, 32 k-points, bands at 3 k-points): 56 s on 32 vCPUs (Intel Xeon).", "r²SCAN+rVV10 single point with independent-particle optics (18 atoms, 48 k-points, 186 bands, k·p interpolation between the k-points): 42 s on 4 vCPUs (Intel Xeon).", "r²SCAN+rVV10 single point with independent-particle optics (18 atoms, 48 k-points, 1 k-point for the optics, 51 empty bands): 30 s on 4 vCPUs (Intel Xeon).", "Together these used 35 vCPU-minutes."]}}